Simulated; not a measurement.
{"formula": "La8Ge5As", "space_group": "I-4", "property": "relaxed structure and formation energy", "method": {"name": "r²SCAN", "program": "dft", "known_error": "On alloys and other crystals with few anions or none in our tests, it missed measured formation enthalpies by 0.05 eV per atom and volumes by 1.5% on average. Its competing phases and elements may have used any of our builds. Put on one zero, their energies agreed within 0.13 meV per atom in nine of ten, but about one magnetic run in fifty ended in another state."}, "notes": ["A learned potential took the relaxation's first steps, and DFT finished it. No distortion of lower symmetry was looked for, except any that an order of spins or orbitals brings, so the crystal may be unstable against one.", "The hull is built from a list of measured and predicted phases of these elements, in the same method. Most of those were relaxed by a learned potential and then loosely by DFT, which in a few left the potential's cell as it was.", "The states at the Fermi level are averaged over about 0.1 eV.", "A label such as La1 counts that element's sites, in the structure's order.", "Our list of phases has no other structure of this formula, so none was compared."], "structure": {"cell": {"a": 9.37, "c": 9.36}, "sites": [["La", "8g", 0.0656, 0.3156, 0.9399], ["La", "8g", 0.0677, 0.1841, 0.309], ["Ge", "2a", 0, 0, 0], ["Ge", "8g", 0.1255, 0.2489, 0.625], ["As", "2c", 0, 0.5, 0.25]], "relaxed_in": "r²SCAN", "before_relaxation": {"source": "a calculated one from the Alexandria database", "space_group": "I-4", "cell": {"a": 9.355, "c": 9.342}, "sites": [["La", "8g", 0.0667, 0.317, 0.9413], ["La", "8g", 0.0684, 0.1837, 0.3077], ["Ge", "2a", 0, 0, 0], ["Ge", "8g", 0.1254, 0.249, 0.625], ["As", "2c", 0, 0.5, 0.25]]}}, "values": {"formation_energy_eV_per_atom": -1.069, "energy_above_hull_meV_per_atom": 6, "cohesive_energy_eV_per_atom": 4.91, "band_gap_eV": 0.0, "states_at_fermi_level_per_eV_per_atom": 0.8, "unenhanced_sommerfeld_coefficient_mJ_per_K2_per_mol_of_atoms": 1.88, "density_g_per_cm3": 6.26, "volume_Å3_per_atom": 29.35, "magnetic_order": "none", "dimensions_of_bonding": 3, "is_polar": false, "nearest_neighbours_Å": {"La–Ge": 3.06, "La–As": 3.08}, "neighbours": {"La1": "5 Ge at 3.06 to 3.44 Å, 1 As at 3.43 Å and 5 La at 3.65 to 4.07 Å", "La2": "5 Ge at 3.07 to 3.43 Å, 1 As at 3.08 Å and 5 La at 3.65 to 4.07 Å", "Ge1": "8 La (4 at 3.07 and 4 at 3.43 Å)", "Ge2": "8 La at 3.06 to 3.44 Å", "As": "8 La (4 at 3.08 and 4 at 3.43 Å)"}, "lowest_mixture_of_other_formulas": [{"formula": "La4Ge3", "space_group": "I-43d", "share_of_atoms": 0.778, "formation_energy_eV_per_atom": -0.974, "structure_is_by_analogy": true}, {"formula": "LaAs", "space_group": "Fm-3m", "share_of_atoms": 0.143, "formation_energy_eV_per_atom": -1.838, "structure_is_from": "the Materials Project"}, {"formula": "La7Ge3", "space_group": "P6_3mc", "share_of_atoms": 0.079, "formation_energy_eV_per_atom": -0.696, "structure_is_from": "Alexandria"}], "energy_above_that_mixture_meV_per_atom": 6}, "notes_on_the_results": {"notes": ["The formation energy is relative to double hcp La, diamond Ge and black As (not its usual form).", "The relaxed crystal is itself among the listed phases, one from Alexandria.", "No lower state came from starting with parallel spins."]}, "run_times": {"relaxation_and_ground_state": ["The learned potential PET-MAD, first guess at the structure, which DFT may not use (14 atoms): 13 s on 4 vCPUs (AMD EPYC).", "r²SCAN single point, 2 runs (14 atoms): 32 s (108 k-points, light settings) and 44 s (3×3×3 k-mesh, spin-polarised) on 4 vCPUs (AMD EPYC).", "r²SCAN single point, 3 runs (14 atoms): from 17 s (6×6×6 k-mesh) to 19 s (108 k-points, spin-polarised, light settings) on 16 vCPUs (AMD EPYC), summing to 54 s.", "r²SCAN relaxation (14 atoms, 96 k-points, 5 steps): 19 s on 16 vCPUs (AMD EPYC).", "r²SCAN single point with band energies (14 atoms, 108 k-points, bands at 89 k-points): 31 s on 16 vCPUs (AMD EPYC).", "Together these used 34 vCPU-minutes."]}}